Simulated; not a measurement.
{"step": "Si–Cl + H₂O → Si–OH + HCl", "site": "a dangling bond on Si, backed by three O", "place": "3.1 Å into the amorphous SiO₂ from interface 1, Si(001) under SiO₂", "stack": "SiO₂ on Si(001)", "series": ["water at one passivated site (at H139, a dangling bond on Si, backed by three O) in a stack of SiO₂ on Si(001), by the passivant", "the step X–Cl + H₂O → X–OH + HCl (X is the site's own atom), at the dangling bonds in a stack of SiO₂ on Si(001)"], "model": "The clean cell has 258 atoms and is 12.2 × 12.2 Å in the plane. It repeats 18 Å of Si and 12 Å of amorphous SiO₂, with no vacuum. In the plane the Si has r²SCAN's lattice constant (a = 5.444 Å). The film is one small, fully bonded network of about 2.3 g/cm³, which stands in for the glass. The channel's atoms with one, two and three bonds to O number 2, 6 and 2 at interface 1, and 4, 5 and 2 at interface 2. The cell is one of 48 networks that were annealed by switching bonds under a model of springs, with six H atoms on chosen sorts of site. The learned potential PET-MAD relaxed the lowest, and r²SCAN chose among eight for a low energy, a clean gap, a small field in the channel and a usual density. The cell was aged until 47 anneals and pushes with PET-MAD proposed nothing that r²SCAN put 0.01 eV lower. r²SCAN then relaxed its atoms and its period. A real interface has many local structures, and this is only one.", "method": "Plane-wave PAW DFT in our DFT code, with waves that fade out about a cutoff of 510 eV and end at 561, the one k-point (¼, ¼, ¼) and 0.01 eV of Gaussian smearing. A model of springs sketched routes for this step, with its possible partners and the sides from which they meet. A learned potential followed those, and proposed 4 routes. The meta-GGA r²SCAN took a single point at each one's top, and relaxed the ends of each, with all atoms free in a fixed lattice. It ran a climbing-image nudged elastic band of five inner images on 1 of them. The screened hybrid HSE06 then relaxed that route's ends and band again. The values in the double range-separated hybrid HISS are single points on HSE06's structures. The values in r²SCAN+rVV10 and the GGA RPBE are single points on r²SCAN's structures. The periodic images of each stage's fitted dipole are removed by this study's own model of layered dielectrics. Every functional's start, top and end were solved with a search for lower electronic states. This is one step at one site of one model, and another mechanism can be lower. The energies have no vibrations, tunnelling or temperature.", "known_errors": "Against 10 measured activation energies of H₂'s reaction with dangling bonds and of the H's loss, with zero-point terms, HSE06 was 0.35 eV off on average (16% of their size). That missed our marks, but beat predicting no change between like cases. The others' mean misses were: HISS 0.36 eV (17%), r²SCAN 0.39 eV (18%). At the Si and Ge of a channel, its barriers counted from H₂ in the gas were on average 0.33 eV too low (21%), and its energies to free an H atom 0.48 eV too high (18%). Some of the measured barriers count from H₂ dissolved in the oxide, which could move that first error by 0.1 eV (6%) either way. Those are all in Si, SiGe, SiC or SiO₂, and no other material's, passivant's or step's energy was checked. In 162 cases drawn at random, a wider search from another seed found a top over 0.1 eV lower in r²SCAN for 11, by up to 1.05 eV (65% of its barrier). In 124 cases, VASP's r²SCAN barrier on the same structures differed by 0.01 eV on average (0.9%). A site alone was relaxed once from the clean stack's structure, with no search for lower forms. ", "notes": ["In HSE06 and r²SCAN the top is that of the reactants' approach, and O260–H262 breaks between later images, so no rates are given.", "In r²SCAN another route's start, with the reactants placed otherwise, lies 0.44 eV under this one's, so the barrier from there is that much higher.", "In r²SCAN another route's end, with the products placed otherwise, lies 0.12 eV under this one's, so the barrier from there is that much higher."], "conventions": "The reaction energy is the end's less the start's. Each is this route's own local minimum, with the reactants or the products side by side, and their lowest form can lie well under it. Atoms keep their numbers in the clean stack, but for added ones and the site's own H, which follow those, and z runs across the layers. Each near atom is given in one periodic image, so a bond may cross the cell's edge. An IAO charge is an atom's charge in our DFT code's intrinsic atomic orbitals.", "bonds_in_HSE06": {"broken": ["Si138–Cl259", "O260–H262"], "formed": ["Si138–O260", "Cl259–H262"]}, "barrier_eV": {"HSE06": 0.3, "HISS": 0.33, "r²SCAN": 0.31, "r²SCAN+rVV10": 0.3, "RPBE": 0.33}, "reverse_barrier_eV": {"HSE06": 0.85, "HISS": 0.87, "r²SCAN": 0.91, "r²SCAN+rVV10": 0.91, "RPBE": 0.93}, "reaction_energy_eV": {"HSE06": -0.55, "HISS": -0.54, "r²SCAN": -0.61, "r²SCAN+rVV10": -0.61, "RPBE": -0.6}, "eV over the neutral passivated site alone and H₂O in the gas": {"start": {"HSE06": 0.44, "HISS": 0.36, "r²SCAN": 0.24, "r²SCAN+rVV10": 0.04, "RPBE": 0.9}, "top": {"HSE06": 0.74, "HISS": 0.69, "r²SCAN": 0.54, "r²SCAN+rVV10": 0.34, "RPBE": 1.23}, "end": {"HSE06": -0.11, "HISS": -0.18, "r²SCAN": -0.37, "r²SCAN+rVV10": -0.57, "RPBE": 0.3}}, "agreement_of_the_functionals": {"spread_of_the_barrier": "0.03 eV, or 10% of HSE06's barrier", "all_give_the_reaction_energy_one_sign": true}, "paths": {"HSE06": {"distance_along_it_angstrom": [0.0, 1.76, 3.6, 5.04, 6.53, 8.06, 9.86], "uncorrected_energy_eV": [0.0, 0.08, 0.23, 0.3, 0.16, 0.25, -0.55], "lengths_angstrom": {"Si138–Cl259": [2.02, 2.02, 2.05, 2.12, 2.17, 2.54, 3.77], "Si138–O260": [4.08, 3.94, 2.68, 2.03, 1.88, 1.74, 1.63], "Cl259–H262": [3.11, 2.43, 2.48, 2.23, 2.31, 1.97, 1.32], "O260–H262": [0.96, 0.96, 0.96, 0.97, 0.96, 0.99, 1.56]}}, "r²SCAN": {"distance_along_it_angstrom": [0.0, 2.35, 4.63, 6.01, 6.65, 8.33, 9.3], "uncorrected_energy_eV": [0.0, 0.12, 0.31, 0.19, 0.22, -0.42, -0.61], "lengths_angstrom": {"Si138–Cl259": [2.03, 2.03, 2.12, 2.2, 2.27, 3.36, 3.77], "Si138–O260": [4.1, 3.52, 2.02, 1.88, 1.82, 1.64, 1.63], "Cl259–H262": [3.04, 2.38, 2.26, 2.27, 2.18, 1.39, 1.33], "O260–H262": [0.96, 0.96, 0.97, 0.97, 0.97, 1.38, 1.56]}}}, "hydrogen's_vibrations_in_r²SCAN": {"moving_atoms_with_all_others_held": ["H262"], "harmonic_modes_per_cm": {"start": [471, 1112, 3702], "top": [683, 1117, 3582], "end": [601, 712, 2217]}, "note": "The top's unstable mode needs atoms that are held here, so it isn't among these, and the top's zero-point term keeps a mode too many.", "zero_point_energy_to_add_eV": {"barrier": {"H": 0.006, "D": 0.004}, "reverse_barrier": {"H": 0.115, "D": 0.081}, "reaction_energy": {"H": -0.109, "D": -0.077}}}, "electrons_in_HSE06": {"gap of Si, eV": 1.13, "start": {"iao_charges": {"Cl259": -0.28, "O260": -0.77, "H261": 0.38, "H262": 0.4, "Si138": 1.67}}, "top": {"iao_charges": {"Cl259": -0.33, "O260": -0.67, "H261": 0.41, "H262": 0.42, "Si138": 1.64}, "localised orbitals over the valence edge of Si": [{"eV": -2.97, "spin": "both", "filling": 1.0, "largest_shares": {"Cl259": 0.29, "O177": 0.09}}]}, "end": {"iao_charges": {"Cl259": -0.27, "O260": -0.81, "H261": 0.41, "H262": 0.25, "Si138": 1.83}, "localised orbitals over the valence edge of Si": [{"eV": -3.19, "spin": "both", "filling": 1.0, "largest_shares": {"Cl259": 0.67}}, {"eV": -3.14, "spin": "both", "filling": 1.0, "largest_shares": {"Cl259": 0.58}}]}}, "ends_in_HSE06": {"start": [{"atom": "Cl259", "bonds_angstrom": {"Si138": 2.023}}, {"atom": "O260", "bonds_angstrom": {"H262": 0.96, "H261": 0.96}, "bond_angles_degrees": [105.0]}, {"atom": "H261", "bonds_angstrom": {"O260": 0.96}}, {"atom": "H262", "bonds_angstrom": {"O260": 0.96}}, {"atom": "Si138", "bonds_angstrom": {"O177": 1.588, "O241": 1.599, "O176": 1.626, "Cl259": 2.023}, "bond_angles_degrees": [101.5, 109.1, 110.5, 111.1, 111.1, 113.2]}], "end": [{"atom": "Cl259", "bonds_angstrom": {"H262": 1.323}}, {"atom": "O260", "bonds_angstrom": {"H261": 0.969, "Si138": 1.626}, "bond_angles_degrees": [119.2]}, {"atom": "H261", "bonds_angstrom": {"O260": 0.969}}, {"atom": "H262", "bonds_angstrom": {"Cl259": 1.323}}, {"atom": "Si138", "bonds_angstrom": {"O241": 1.6, "O177": 1.615, "O260": 1.626, "O176": 1.627}, "bond_angles_degrees": [105.6, 107.7, 109.5, 109.5, 110.2, 114.3]}]}, "near_atoms_in_HSE06_angstrom": {"start": {"H262": [-1.58, -0.93, -0.67], "O260": [-0.64, -1.09, -0.77], "H261": [-0.24, -0.22, -0.85], "Cl259": [0.07, 0.9, 1.23], "H141": [0.28, -1.73, 1.01], "Si138": [2.08, 1.13, 1.31], "O182": [0.95, 0.48, -2.65], "O176": [2.72, 1.66, -0.09], "O256": [-0.08, 2.6, -1.75], "O140": [0.31, -2.37, 1.74], "O241": [2.74, -0.26, 1.76], "O183": [1.78, -1.92, -1.85], "O197": [-2.5, -2.67, -1.66], "Si123": [0.39, 1.94, -3.16], "Si122": [1.44, -1.0, -3.16], "O177": [2.23, 2.23, 2.45], "O181": [-2.87, -0.44, -2.71], "O247": [-0.63, 3.9, 0.46], "O243": [-2.31, -2.69, 2.1], "O225": [-1.15, -4.03, 0.22], "O213": [-2.91, 2.63, 1.22], "Si130": [-2.39, -1.94, -3.12], "Si148": [3.17, 3.13, -0.68], "O207": [1.81, 4.06, -0.68], "Si158": [-1.92, -4.08, -1.17], "Si167": [3.81, -1.1, 2.62], "O223": [-2.31, -1.17, 4.26], "O246": [-2.18, 2.13, 4.51], "Si157": [3.15, 3.04, 3.47], "O208": [4.67, 3.0, 2.9]}, "top, those over 0.1 Å from the start": {"H262": [0.0, 0.0, 0.0], "O260": [0.93, -0.28, 0.02], "H261": [1.25, -0.22, -0.89], "Cl259": [-0.2, 1.11, 1.92], "H141": [0.68, -1.81, 1.36], "Si138": [1.82, 1.03, 1.29], "O176": [2.5, 1.66, -0.1], "O256": [-0.06, 2.5, -1.69], "O140": [0.4, -2.46, 2.01], "O241": [2.64, -0.25, 1.86], "O183": [1.71, -1.99, -1.97], "O197": [-2.17, -2.51, -1.61], "Si122": [1.45, -1.05, -3.3], "O177": [2.23, 2.22, 2.32], "O225": [-0.98, -3.92, 0.25], "O213": [-3.0, 2.72, 1.15], "Si148": [3.07, 3.1, -0.64], "Si158": [-1.83, -3.99, -1.1], "Si157": [3.07, 3.02, 3.4]}, "end, those over 0.1 Å from the start": {"H262": [-0.46, 0.58, 1.09], "O260": [0.87, 0.67, 0.27], "H261": [0.86, 0.58, -0.7], "Cl259": [-1.29, 0.36, 2.09], "H141": [0.04, -1.48, 2.15], "Si138": [2.25, 1.09, 1.01], "O176": [3.2, 1.72, -0.15], "O140": [0.32, -2.4, 2.04], "O241": [2.87, -0.19, 1.75], "O197": [-2.17, -2.46, -1.57], "O177": [1.94, 2.2, 2.14], "O243": [-2.3, -2.82, 2.17], "O225": [-0.96, -3.95, 0.26], "O213": [-3.05, 2.78, 1.1], "Si130": [-2.29, -1.86, -3.07], "Si148": [3.29, 3.23, -0.78], "O207": [1.81, 3.93, -0.72], "Si158": [-1.84, -3.95, -1.08], "O223": [-2.33, -1.25, 4.32], "O246": [-2.35, 2.05, 4.59], "Si157": [2.88, 2.98, 3.2], "O208": [4.41, 2.93, 2.64]}}, "run_times": ["r²SCAN relaxation in our DFT code (258 atoms): 66 s on 16 vCPUs (AMD EPYC).", "r²SCAN single point with a search for lower states in our DFT code, 5 runs (258 to 261 atoms): 119 to 518 s each on 16 vCPUs (AMD EPYC, Intel Xeon, Intel Xeon 6975P-C).", "sketches of the reaction's routes from a model of springs: 6 s on 2 vCPUs (AMD EPYC).", "searches for saddles and their ends with a learned potential, and not DFT (261 atoms): 110 s on one shared H100.", "r²SCAN single point in our DFT code, 4 runs (261 atoms): 34 to 96 s each on 16 vCPUs (AMD EPYC, AMD EPYC 9755, AMD EPYC 9R45).", "r²SCAN relaxation of a reaction's end in our DFT code, 11 runs (258 to 261 atoms): 121 to 1,002 s each on 16 vCPUs (AMD EPYC, Intel Xeon).", "r²SCAN elastic band in our DFT code, 2 runs (261 atoms): 1,262 to 3,541 s each on 16 vCPUs (AMD EPYC, Intel Xeon).", "HSE06 relaxation in our DFT code (258 atoms): 20 s on one H100.", "HSE06 single point with a search for lower states in our DFT code (258 atoms): 34 s on one H200.", "HSE06 relaxation of a reaction's end in our DFT code, 3 runs (258 to 261 atoms): 494 to 1,331 s each on 16 vCPUs (AMD EPYC, Intel Xeon).", "HSE06 elastic band in our DFT code (261 atoms): 2,258 s on 32 vCPUs (AMD EPYC).", "HSE06 single point with a search for lower states in our DFT code, 4 runs (258 to 261 atoms): 574 to 789 s each on 32 vCPUs (AMD EPYC).", "HISS single point with a search for lower states in our DFT code, 4 runs (258 to 261 atoms): 725 to 1,835 s each on 32 vCPUs (Intel Xeon).", "HISS single point with a search for lower states in our DFT code (258 atoms): 60 s on one H200.", "RPBE single point with a search for lower states in our DFT code, 5 runs (258 to 261 atoms): 65 to 188 s each on 16 vCPUs (AMD EPYC, Intel Xeon).", "r²SCAN+rVV10 single point with a search for lower states in our DFT code, 5 runs (258 to 261 atoms): 100 to 710 s each on 16 vCPUs (AMD EPYC, Intel Xeon, Intel Xeon 6975P-C).", "r²SCAN displacements of hydrogen in our DFT code, 3 runs (261 atoms): 221 to 623 s each on 16 vCPUs (Intel Xeon)."]}